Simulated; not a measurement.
{"material": "monolayer Sb₂Te₃ on Mo(111)", "family": "contacts to monolayer semiconductors", "design": {"channel": "Sb2Te3", "contact": "Mo", "face": "(111)"}, "system": "monolayer Sb₂Te₃ on Mo(111)", "channel": "Sb₂Te₃", "contact": "Mo", "contact_structure": "bcc", "contact_face": "(111)", "method": "One unstrained sheet on a slab of the contact, relaxed in r²SCAN+rVV10 by our DFT code, with 0.1 eV of Gaussian smearing, from a structure that the learned potential PET-MAD had chosen and relaxed. The free sheet's HSE06 band edges, with spin–orbit shifts from r²SCAN in VASP, are placed by the electrostatic potential at the sheet's innermost atoms. The values are the cells' weighted mean.", "check_against_measurements": {"summary": "Against published spectra of 18 monolayers on clean conductors (such as those of Bruix et al.), hole barriers were 0.20 eV off (root mean square, and 0.64 at worst), and the change from one channel to another 0.13 eV off, while three monolayer transistors' electron barriers (Xing et al. and Liu et al.) were 0.16 to 0.63 eV under the calculated ones. The change from one contact to another is much less sure: in those spectra it was 0.23 eV off, no better than predicting no change (0.20), and in devices, mostly of thicker flakes that were calculated as one sheet, it was 0.34 eV off against 0.42, a gain that rests on one laboratory's series, with only 5 of 14 large calculated changes measured at half their size or more. One more measured contact gave no result, as its relaxation didn't settle. A later comparison, with one spectrum each of MoSSe, WSSe, PtTe₂, phosphorene, arsenene and PbI₂ (such as that of Sakano et al.), was worse: their hole barriers were 0.38 eV off (0.73 for phosphorene), and a change of channel 0.41 eV, against 0.73 for predicting none. Beyond those, only the dichalcogenides of Mo and W, PtSe₂, InSe and GaSe were compared. The other properties, the metallic compounds and most of the other contacts weren't.", "properties": {"electron barrier": {"bar": "missed, with an error of 0.23 eV in a change of contact in spectra, against 0.20 for predicting no change, though it met the bar in devices and, over all the spectra, for a change of channel", "least_change_taken_as_resolved": "0.45 eV"}, "hole barrier": {"bar": "missed, with an error of 0.23 eV in a change of contact in spectra, against 0.20 for predicting no change, though it met the bar in devices and, over all the spectra, for a change of channel", "least_change_taken_as_resolved": "0.45 eV"}}, "failed": {"a barrier's change between two contacts, against spectra": "an error in a change of 0.23 eV, against a bar of 0.40 and 0.20 for predicting no change, though it beat that against devices"}}, "limits": "This is an ideal, clean and static contact to an undoped sheet, unlike a metal that is evaporated straight onto one. The free sheet's edges are moved rigidly, which leaves out the contact's screening of the gap and the mixing of their states. Barriers read from transistors can be far lower. Only pure Fe, Co and Ni have spin, and no charge density wave is looked for, though a contact's free top layer can relax into one. The sheet can shift one thin slab's work function by up to about 0.3 eV.", "caution": "Some of these results are doubtful; see the notes after them.", "definitions": "The electron barrier is the sheet's conduction edge less the Fermi level, and the hole barrier the Fermi level less its valence edge. The spacing is between the two facing planes of atoms. The work of separation parts the two without letting either relax.", "free_sheet": {"structure": "quintuple layer", "lattice_A": [4.263, 4.263], "ionisation_energy_eV": 5.16, "electron_affinity_eV": 4.426}, "values": {"electron_barrier_eV": -0.556, "hole_barrier_eV": 1.29, "work_function_of_slab_underside_eV": 3.99, "vacuum_level_change_on_adding_sheet_eV": 0.164, "rigid_work_of_separation_J_per_m2": 2.414, "spacing_between_outer_planes_A": 1.774}, "cells": [{"contact_thickness": "9 planes", "contact_strains": [-0.041, -0.041], "area_A2": 15.74, "weight": 0.5, "values": {"electron_barrier_eV": -0.564, "hole_barrier_eV": 1.298, "work_function_of_slab_underside_eV": 3.929, "vacuum_level_change_on_adding_sheet_eV": 0.236, "rigid_work_of_separation_J_per_m2": 2.433, "spacing_between_outer_planes_A": 1.783}, "largest_force_eV_per_A": 0.032, "structure_from_learned_potential": {"cell_A": [[4.263, 0.0, 0.0], [-2.132, 3.692, 0.0], [0.0, 0.0, 30.811]], "symbols": ["Sb", "Sb", "Te", "Te", "Te", "Mo", "Mo", "Mo", "Mo", "Mo", "Mo", "Mo", "Mo", "Mo"], "positions_A": [[2.124, 3.7, 18.136], [2.121, 6.156, 22.115], [4.253, 4.93, 20.036], [2.122, 3.702, 23.811], [2.128, 6.154, 16.13], [-0.0, 0.001, 14.393], [-0.002, 2.461, 13.407], [2.132, 1.231, 12.521], [0.0, 0.0, 11.578], [0.0, 2.461, 10.592], [2.132, 1.231, 9.639], [0.0, 0.0, 8.616], [0.0, 2.461, 7.771], [2.132, 1.231, 7.0]]}, "structure_after_dft": {"cell_A": [[4.263, 0.0, 0.0], [-2.132, 3.692, 0.0], [0.0, 0.0, 30.811]], "symbols": ["Sb", "Sb", "Te", "Te", "Te", "Mo", "Mo", "Mo", "Mo", "Mo", "Mo", "Mo", "Mo", "Mo"], "positions_A": [[2.125, 3.7, 18.135], [2.124, 6.164, 22.13], [4.248, 4.948, 20.059], [2.112, 3.726, 23.814], [2.13, 6.154, 16.125], [0.0, -0.001, 14.342], [0.0, 2.461, 13.414], [2.132, 1.231, 12.486], [0.0, 0.0, 11.592], [0.0, 2.461, 10.55], [2.132, 1.231, 9.651], [0.0, 0.0, 8.586], [0.0, 2.461, 7.819], [2.132, 1.231, 7.033]]}}, {"contact_thickness": "10 planes", "contact_strains": [-0.041, -0.041], "area_A2": 15.74, "weight": 0.5, "values": {"electron_barrier_eV": -0.548, "hole_barrier_eV": 1.282, "work_function_of_slab_underside_eV": 4.051, "vacuum_level_change_on_adding_sheet_eV": 0.092, "rigid_work_of_separation_J_per_m2": 2.395, "spacing_between_outer_planes_A": 1.766}, "largest_force_eV_per_A": 0.017, "structure_from_learned_potential": {"cell_A": [[4.263, 0.0, 0.0], [-2.132, 3.692, 0.0], [0.0, 0.0, 31.752]], "symbols": ["Sb", "Sb", "Te", "Te", "Te", "Mo", "Mo", "Mo", "Mo", "Mo", "Mo", "Mo", "Mo", "Mo", "Mo"], "positions_A": [[2.124, 3.702, 19.081], [2.13, 6.16, 23.057], [4.26, 4.929, 20.98], [2.129, 3.699, 24.752], [2.13, 6.156, 17.075], [0.0, 0.001, 15.332], [-0.002, 2.461, 14.35], [2.132, 1.231, 13.473], [0.0, 0.0, 12.55], [0.0, 2.461, 11.525], [2.132, 1.231, 10.602], [0.0, 0.0, 9.616], [0.0, 2.461, 8.615], [2.132, 1.231, 7.768], [0.0, 0.0, 7.0]]}, "structure_after_dft": {"cell_A": [[4.263, 0.0, 0.0], [-2.132, 3.692, 0.0], [0.0, 0.0, 31.752]], "symbols": ["Sb", "Sb", "Te", "Te", "Te", "Mo", "Mo", "Mo", "Mo", "Mo", "Mo", "Mo", "Mo", "Mo", "Mo"], "positions_A": [[2.126, 3.702, 19.044], [2.127, 6.163, 23.049], [4.251, 4.946, 20.978], [2.116, 3.722, 24.734], [2.131, 6.154, 17.071], [0.0, -0.0, 15.306], [0.0, 2.461, 14.364], [2.132, 1.231, 13.431], [0.0, 0.0, 12.554], [0.0, 2.461, 11.512], [2.132, 1.231, 10.632], [0.0, 0.0, 9.614], [0.0, 2.461, 8.683], [2.132, 1.231, 7.812], [0.0, 0.0, 7.002]]}}], "notes_on_the_results": {"notes": ["in the slab's own method the sheet's conduction edge lies at −0.32 eV from the Fermi level, so with 0.1 eV of smearing electrons enter that band and hold the Fermi level there; the electron barrier uses HSE06's edge with its spin–orbit shift, which lies at −0.23 eV from that one", "a negative electron barrier means that there is none, and its size is overstated, by up to 0.23 eV, since in the slab's own method, which has no spin–orbit coupling, that band begins to fill so much later", "the sheet is bound by over 2 J/m², so mixed states probably fill its gap, and the barriers only say where the free sheet's edges would lie"]}, "run_times": ["starting structure from the learned potential PET-MAD, 2 runs (14 to 15 atoms): 26 to 30 s each on 16 vCPUs (AMD EPYC, Intel Xeon).", "r²SCAN+rVV10 relaxation in our DFT code, 2 runs (14 to 15 atoms): 40 to 87 s each on 16 vCPUs (AMD EPYC, Intel Xeon).", "r²SCAN+rVV10 single point in our DFT code, 2 runs (14 to 15 atoms): 57 to 65 s each on 16 vCPUs (Intel Xeon).", "r²SCAN+rVV10 single points on the whole and its two parts in our DFT code, 2 runs (14 to 15 atoms): 50 to 76 s each on 16 vCPUs (AMD EPYC, Intel Xeon)."]}